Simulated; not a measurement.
{"formula": "Ba4Mg3Ag", "space_group": "P4/mmm", "property": "plasma frequency and Fermi velocity", "method": {"name": "r²SCAN", "program": "The DFT code and BoltzTraP2 26.3.1", "known_error": "In our tests on 28 metals, its plasma frequencies missed the measured ones by 13% in the median and were mostly too high, most of all in the magnets Fe and FeSn, at 1.7 and 2.6 times the measured."}, "notes": ["BoltzTraP2 interpolated the bands from 180 irreducible k-points. The sums over the Fermi surface are at 300 K, without spin–orbit coupling. The plasma frequency is Drude's, unscreened. All electrons are taken to have one mean free path λ, which isn't calculated. Correlations that make electrons heavier are left out."], "structure": {"cell": {"a": 4.271, "c": 17.485}, "sites": [["Ba", "2g", 0, 0, 0.1286], ["Ba", "2g", 0, 0, 0.3879], ["Mg", "1c", 0.5, 0.5, 0], ["Mg", "2h", 0.5, 0.5, 0.2565], ["Ag", "1d", 0.5, 0.5, 0.5]], "relaxed_in": "r²SCAN", "starting_structure": "a calculated one from the Alexandria database"}, "values": {"plasma_frequency_eV": 3.71, "rms_fermi_velocity_1e5_m_per_s": 4.7, "resistivity_times_mean_free_path_1e-16_ohm_m2": 17.8, "lowest_plasma_frequency_eV": 3.58, "highest_plasma_frequency_eV": 3.77, "resistivity_times_mean_free_path_along_best_axis_1e-16_ohm_m2": 16.6, "resistivity_times_mean_free_path_along_worst_axis_1e-16_ohm_m2": 21.1}, "ground_state": {"method": "r²SCAN", "program": "dft", "energy_above_hull_meV_per_atom": 35, "magnetic_order": "none"}, "notes_on_the_results": {"notes": ["The plasma frequency is 3.77 eV in the ab plane and 3.58 along c, with a root mean square of 3.71. On their own k-mesh, these sums have 0.95 states per eV and atom at the Fermi level.", "The resistivity times λ is 16.6 × 10⁻¹⁶ Ω m² in the ab plane and 21.1 along c, with a harmonic mean of 17.8."]}, "run_times": {"this_property": ["r²SCAN single point with band energies (8 atoms, 243 k-points, bands at 40 k-points): 23 s on 4 vCPUs (AMD EPYC).", "r²SCAN single point with band energies, 4 runs (8 atoms, 243 k-points): from 9 s to 21 s (both of those: bands at 320 k-points) on 16 vCPUs (AMD EPYC), summing to 56 s.", "BoltzTraP2, band interpolation and Boltzmann transport, 3 runs (8 atoms, 8 bands): from 4 s (84 irreducible k-points) to 5 s (180 irreducible k-points) on 4 vCPUs (AMD EPYC), summing to 14 s.", "Together these used 17 vCPU-minutes."]}}